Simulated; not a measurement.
{"formula": "KNaMnSe3", "space_group": "P-1", "property": "Bader charges", "method": {"name": "r²SCAN+rVV10, with Bader's analysis of the density", "program": "our DFT code", "known_error": "In our tests on over 100 crystals, our DFT code's and VASP's mean charges of an element differed by 0.01 e in the median, and by about 0.3 e at most, in perchlorates, where our DFT code's match a calculation with all the electrons."}, "notes": ["Sites are numbered by element in the order of the structure's list, and are given only where an element's atoms differ by 0.05 e or more.", "A Bader charge is not an oxidation state: in a salt it's usually smaller, and in an alloy it also counts how the atoms share the space.", "Our own script averages the atoms' charges, and gives any maximum of the density on a bond between two like atoms of a non-metal or metalloid to those atoms.", "Electrons between the atoms, as in an electride, count as an atom's unless the density has a maximum there.", "The remaining notes are on the crystal's structure and ground state.", "Without a U, r²SCAN+rVV10 can turn an insulating sulfide or selenide with moments into a metal, as r²SCAN did GaV₄S₈ in our tests, though most such metals had no gap in HSE06 either.", "r²SCAN+rVV10 can give a metal moments that are too large, or that the real one lacks, and can choose the wrong order."], "structure": {"cell": {"a": 6.497, "b": 6.835, "c": 7.666, "alpha": 70.32, "beta": 80.93, "gamma": 74.46}, "sites": [["K", "2i", 0.2245, 0.1905, 0.0332], ["Na", "2i", 0.3225, 0.5243, 0.3077], ["Mn", "2i", 0.2561, 0.939, 0.5992], ["Se", "2i", 0.0113, 0.7489, 0.5477], ["Se", "2i", 0.3032, 0.7041, 0.9133], ["Se", "2i", 0.472, 0.1728, 0.6289]], "relaxed_in": "r²SCAN+rVV10", "starting_structure": "a calculated one, made by putting other elements into a structure from the Materials Project or the Crystallography Open Database and relaxing it with the learned potential PET-OMat"}, "values": {"mean_charges_e": {"K": 0.81, "Na": 0.85, "Mn": 1.11, "Se": -0.92}, "charges_of_unlike_sites_e": {"Se1": -0.82, "Se2": -1.01, "Se3": -0.94}, "mean_basin_volumes_Å3": {"K": 22.1, "Na": 9.6, "Mn": 12.1, "Se": 36.7}}, "ground_state": {"method": "r²SCAN+rVV10", "program": "our DFT code", "energy_above_hull_meV_per_atom": 74, "magnetic_order": "ferromagnetic"}, "notes_on_the_results": {"notes": ["The remaining notes are on the crystal's structure and ground state.", "The crystal's relaxation began in space group C2/c with 12 atoms in the primitive cell, and didn't keep that symmetry."]}, "run_times": {"this_property": ["Our DFT code, r²SCAN+rVV10 single point with Bader charges (24 atoms, 162 k-points, spin-polarised): 5.0 min on 16 vCPUs (Intel Xeon)."]}}